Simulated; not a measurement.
{"formula": "La2Cu2In", "space_group": "P4/mbm", "property": "relaxed structure and formation energy", "method": {"name": "r²SCAN", "program": "dft", "known_error": "On alloys and other crystals with few anions or none in our tests, it missed measured formation enthalpies by 0.05 eV per atom and volumes by 1.5% on average."}, "notes": ["A learned potential took the relaxation's first steps, and DFT finished it. No distortion of lower symmetry was looked for, except any that an order of spins or orbitals brings, so the crystal may be unstable against one.", "The hull is built from a list of measured and predicted phases of these elements, in the same method. Most of those were relaxed by a learned potential and then loosely by DFT, which in a few left the potential's cell as it was.", "In our tests the cohesive energies of 22 transition metals missed by 0.4 eV per atom on average, and a compound carries its elements' errors in proportion.", "The states at the Fermi level are averaged over about 0.1 eV.", "The formation energy is relative to double hcp La, fcc Cu and tetragonal In."], "structure": {"cell": {"a": 7.837, "c": 3.952}, "sites": [["La", "4g", 0.1787, 0.6787, 0], ["Cu", "4h", 0.3847, 0.8847, 0.5], ["In", "2b", 0, 0, 0.5]], "relaxed_in": "r²SCAN", "before_relaxation": {"source": "a measured one from the Crystallography Open Database", "space_group": "P4/mbm", "cell": {"a": 7.808, "c": 4.001}, "sites": [["La", "4g", 0.1784, 0.6784, 0], ["Cu", "4h", 0.3827, 0.8827, 0.5], ["In", "2b", 0, 0, 0.5]]}}, "values": {"formation_energy_eV_per_atom": -0.373, "energy_above_hull_meV_per_atom": 7, "cohesive_energy_eV_per_atom": 3.98, "band_gap_eV": 0.0, "states_at_fermi_level_per_eV_per_atom": 0.69, "unenhanced_sommerfeld_coefficient_mJ_per_K2_per_mol_of_atoms": 1.62, "density_g_per_cm3": 7.11, "volume_Å3_per_atom": 24.27, "magnetic_order": "none", "dimensions_of_bonding": 3, "is_polar": false, "nearest_neighbours_Å": {"Cu–Cu": 2.56, "La–Cu": 3.02, "Cu–In": 3.15}, "neighbours": {"La": "6 Cu (2 at 3.02 and 4 at 3.08 Å), 4 In at 3.49 Å and 7 La (2 at 3.95, 1 at 3.96 and 4 at 4.07 Å)", "Cu": "1 Cu at 2.56 Å, 6 La (2 at 3.02 and 4 at 3.08 Å) and 2 In at 3.15 Å", "In": "4 Cu at 3.15 Å and 8 La at 3.49 Å"}, "shortest_distances_of_other_pairs_Å": {"In–In": 3.95}, "lowest_mixture_of_other_formulas": [{"formula": "LaCu2", "space_group": "P6/mmm", "share_of_atoms": 0.6, "formation_energy_eV_per_atom": -0.195, "structure_is_from": "the Materials Project"}, {"formula": "LaIn", "space_group": "I4/mmm", "share_of_atoms": 0.4, "formation_energy_eV_per_atom": -0.66, "structure_is_from": "our own calculations"}], "energy_above_that_mixture_meV_per_atom": 7}, "measured": ["Measured at an unlisted temperature: a = 7.808 Å and c = 4.001 Å (Zeitschrift für Naturforschung B 56, 239, 2001; COD 7222588). The relaxed volume is 0.5% smaller. In the measured cell, the relaxed fractional coordinates put every atom within 0.03 Å of its measured place.", "Measured: volume 24.39 Å³/atom (diffraction)."], "notes_on_the_results": {"notes": ["Another structure of this formula, one built by analogy with a form of La₂Ni₂In, in space group Pbam, lies 1 meV per atom above the crystal, which counts as a tie, and has nearly the same volume.", "The relaxed crystal is itself among the listed phases, one from the Materials Project, and the Materials Project or the COD lists a sample in its space group.", "No lower state came from starting with parallel or opposed spins."]}, "run_times": {"relaxation_and_ground_state": ["r²SCAN single point, 9 runs (10 atoms): from 17 s (160 k-points, light settings) to 3.7 min (160 k-points, spin-polarised, light settings) on 4 vCPUs (Intel Xeon), summing to 11 min.", "r²SCAN single point, 3 runs (20 atoms, 96 k-points, spin-polarised, light settings): 30 to 35 s each on 16 vCPUs, summing to 99 s.", "r²SCAN relaxation (10 atoms, 160 k-points, 5 steps): 28 s on 16 vCPUs (Intel Xeon).", "r²SCAN single point with band energies (10 atoms, 180 k-points, bands at 109 k-points): 22 s on 16 vCPUs (Intel Xeon).", "Together these used 83 vCPU-minutes."]}}